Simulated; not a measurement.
{"formula": "Zr2TeSe", "space_group": "P4mm", "property": "optical response and colour of a metal", "method": {"name": "r²SCAN", "program": "dft", "known_error": "In our tests on 21 metals, its reflectance near 633 nm missed the measured one by 4 percentage points in the median, but by 19 to 28 in copper, TiN and AuAl₂, and in an earlier test by 38 in VN."}, "notes": ["The spectrum is that of independent particles, without local fields or spin–orbit coupling. The free electrons' damping isn't calculated, but taken as 0.1 eV. The transitions between bands are smeared by 0.1 eV, and their lifetimes, which would smooth peaks and dips, are left out.", "A reflectance is a flat surface's at normal incidence, and the colour is that of its mirror reflection in daylight. They and ε are means over polarisations. The film is free-standing and has that mean ε, and the sunlight is AM1.5G. The sphere is far smaller than the wavelength, and a value for a range is a mean over photon energy.", "The lowest plasmon is taken as the first energy at which ε₁ rises through zero with an ε₂ under 2, or under 5 if that zero is sharp. The strongest peak of energy loss can lie far higher. Over 8 eV ε₁ often grazes zero, so the plasmon can be many eV wide, and another zero could have counted. Its energy hasn't been tested against measurement."], "structure": {"cell": {"a": 3.716, "c": 6.7}, "sites": [["Zr", "1a", 0, 0, 0], ["Zr", "1b", 0.5, 0.5, 0.2863], ["Te", "1a", 0, 0, 0.4779], ["Se", "1b", 0.5, 0.5, 0.871]], "relaxed_in": "r²SCAN", "starting_structure": "a calculated one from the Alexandria database"}, "values": {"unscreened_plasma_energy_of_free_electrons_eV": 2.01, "least_unscreened_plasma_energy_over_polarisations_eV": 0.73, "polarisation_of_plasmon_and_onset": "across c", "lowest_plasmon_eV": 18.59, "interband_onset_eV": null, "reflectance_percent": {"450 nm": 41, "550 nm": 47, "633 nm": 48, "650 nm": 47}, "permittivity_at_633_nm": {"ε1": 4.7, "ε2": 17}, "interband_ε2": {"0.5 eV": 40, "0.75 eV": 22, "1 eV": 21, "1.25 eV": 20, "1.5 eV": 20, "2 eV": 17, "3 eV": 7.6, "5 eV": 9.0}, "colour_CIELAB": {"L*": 74, "a*": -2, "b*": 7, "C*": 7}, "sunlight_absorbed_by_an_opaque_piece_percent": 52, "daylight_through_a_10_nm_film_percent": 29, "width_of_hyperbolic_range_eV": 0.0, "absorption_of_a_small_sphere_in_water_um2_per_um3": {"400 to 700 nm": 18, "700 to 1350 nm": 5.8}, "mean_interband_ε2_from_800_to_2500_nm": 22}, "ground_state": {"method": "r²SCAN", "program": "dft", "energy_above_hull_meV_per_atom": 105, "magnetic_order": "none"}, "notes_on_the_results": {"notes": ["The free electrons' plasma energy is 2.01 eV (2.4 across c and 0.7 along c). The plasmon is given for light polarised across c, where the crystal conducts best. That polarisation's ε₁ first rises through zero at 0.91 eV, but with an ε₂ of 23 that is too damped to count as a plasmon. The lowest zero that is sharp, or has little loss, is the plasmon at 18.59 eV.", "Up to 8 eV, the mean ε₂ of the transitions between bands has a local peak of 12 at 4.5 eV. For light polarised across c, the ε₂ of the transitions between bands is already over 1 at 0.3 eV, the lowest energy that is looked at, so no onset is given. A clear window, in which it stays under 1 just above the plasmon, is looked for only where the plasmon lies under 5 eV.", "At 633 nm, depending on the polarisation, it reflects 49% across c and 45% along c, a contrast of 5 points by the unrounded values.", "Between 0.5 and 5 eV, a small sphere of it in water absorbs with its most prominent peak at 2.84 eV, where its cross-section for each volume is 28 μm² per μm³ and ε is −0.85 + 8.3i for the polarisation that absorbs most. By 5 eV that cross-section has risen further, to 49. The sphere's plasmon needs ε₁ near −3.5 and a small ε₂.", "From 5.36 eV to 6.52 eV, ε₁ is negative for one polarisation and positive for another, and that is the widest of several such stretches. But to count as hyperbolic it has to be larger in size than ε₂ in both, and no such range is 0.05 eV wide. Within that stretch it comes nearest at 6.08 eV, where ε is 0.98 + 7.9i across c and −1.5 + 8.8i along c."]}, "run_times": {"this_property": ["r²SCAN single point with independent-particle optics (4 atoms, 640 k-points, 320-point k-mesh for the optics, 66 bands, k·p interpolation between the k-points): 46 s on 4 vCPUs (Intel Xeon)."]}}